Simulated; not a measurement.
{"material": "amorphous Zr₀.₉P₀.₁O₂.₀₅ on Ge", "family": "amorphous insulators on silicon, germanium and other cubic channels", "design": {"channel": "Ge", "host": "Zr", "guest": "P", "share": 0.1, "nitrogen": 0}, "what": "one periodic stack of amorphous Zr₀.₉P₀.₁O₂.₀₅ and Ge(001), with two interfaces", "formula": "Zr36Ge88O98P4", "method": "A stack is periodic, with two abrupt interfaces on Ge(001), and has no native oxide, interlayer, hydrogen or fixed charge. The insulator has just enough extra anions to take the electrons of the faces' cut bonds. The insulator was melted and quenched between the faces by the learned potential PET-MAD, with every mass set to 25 u, under restraints that keep the channel whole, its back bonds free of anions, the anions apart and the film unpolarised. Then r²SCAN relaxed it for up to about eight steps at one k-point, with the channel's inner planes held, and lined up the two sides by the potentials at their atoms. The insulator's edges are medians over 6 cells of the glass alone, which PET-MAD quenched and r²SCAN relaxed. They are from PBE0 with 1/ε∞ of exact exchange, in one snapshot of PET-MAD's zero-point and 300 K vibrations. The channel's edges are HSE06's at r²SCAN's lattice, with the valence edge raised as spin–orbit coupling raises r²SCAN's. The code is our DFT code, but for the channel's lattice and spin–orbit shift and the glass's ε∞, which are VASP's.", "check_against_measurements": {"summary": "This method failed its check, against internal photoemission from one group on 12 channels and photoemission from seven groups on silicon. Between channels, a change in the insulator's conduction edge over the channel's valence edge was 0.68 eV off (root mean square), where 0.5 was allowed and predicting no change gives 0.70. A change of insulator was 0.69 eV off for electrons, against 0.64, and 0.87 for holes, against 0.92. Without silica, both were about twice as far off as predicting no change. Against internal photoemission, the conduction edges of insulators other than silica lay 0.5 eV too low on silicon, on average, and 0.5 eV too high on germanium. Barriers for holes were 0.7 eV too high on average, and Al₂O₃'s and HfO₂'s on silicon 0.9 to 2.3 eV too high. Nine of the alloy channels weren't compared, SiGe among them. The channel's gap, which the barrier for electrons subtracts, is unchecked, as are the density, the permittivity and the bonds.", "properties": {}}, "caveats": ["The potential feels no long-range field, and it sets where the ions near the interface end up, and so the interface's dipole. Melting eight pairs again in r²SCAN moved their mean barriers by up to 0.7 eV, and the standard errors leave that out.", "A stack has a gap if r²SCAN gives it over 0.3 eV at its one k-point. The others are averaged in, and the mean is unsound if they are the majority.", "By our own rule, a cell is partly crystallised if its cations' strongest Bragg peak is over half a perfect crystal's. Glassy ones have 0.15 to 0.4 of it, and some lie between.", "The hybrid's gaps of these glasses can miss those of real films by about 2 eV either way. Silica's is 9.9 eV against a measured 8.9 (Afanas'ev and Stesmans, 2000)."], "this_stack": {"electron_barrier_ev": 2.265, "hole_barrier_ev": 2.913, "r2scan_gap_at_one_k_point_ev": 0.806}, "mean_of_all_stacks": {"electron_barrier_ev": 2.215, "hole_barrier_ev": 2.963, "percent_with_a_gap": 100.0}, "partly_crystallised": false, "strongest_bragg_peak_of_the_cations": 0.202, "mean_atom_of_the_channel_faces": {"bonds_to_insulator_anions": 2.062, "bonds_to_insulator_cations": 0.0, "bonds_along_the_face": 0.0, "share_with_under_four_bonds": 0.0}, "largest_force_left_ev_angstrom": 0.164, "quench_ps": 13.8, "structure_from_learned_potential": {"lattice_angstrom": [[11.361, 0.0, 0.0], [0.0, 11.361, 0.0], [0.0, 0.0, 32.614]], "sites_fractional": [["Ge", 0.9367, 0.9731, 0.4392], ["Ge", 0.2344, 0.2518, 0.4342], ["Ge", 0.0098, 0.5096, 0.4255], ["Ge", 0.2063, 0.718, 0.4406], ["Ge", 0.5482, 0.028, 0.4344], ["Ge", 0.8054, 0.3091, 0.4385], ["Ge", 0.5442, 0.5367, 0.4365], ["Ge", 0.7417, 0.7513, 0.427], ["Ge", 0.1301, 0.3765, 0.3862], ["Ge", 0.3818, 0.1292, 0.3975], ["Ge", 0.1116, 0.8788, 0.3994], ["Ge", 0.3735, 0.627, 0.3981], ["Ge", 0.6414, 0.3846, 0.3943], ["Ge", 0.8673, 0.1349, 0.3932], ["Ge", 0.6169, 0.8761, 0.387], ["Ge", 0.8777, 0.6331, 0.3872], ["Ge", 0.0008, 0.2475, 0.3475], ["Ge", 0.251, 0.0009, 0.3536], ["Ge", 0.0049, 0.7588, 0.348], ["Ge", 0.2579, 0.5048, 0.3487], ["Ge", 0.5045, 0.2549, 0.3517], ["Ge", 0.75, 0.0038, 0.3474], ["Ge", 0.4909, 0.7465, 0.3488], ["Ge", 0.7535, 0.5041, 0.3469], ["Ge", 0.125, 0.125, 0.3048], ["Ge", 0.375, 0.375, 0.3048], ["Ge", 0.125, 0.625, 0.3048], ["Ge", 0.375, 0.875, 0.3048], ["Ge", 0.625, 0.125, 0.3048], ["Ge", 0.875, 0.375, 0.3048], ["Ge", 0.625, 0.625, 0.3048], ["Ge", 0.875, 0.875, 0.3048], ["Ge", 0.0, 0.0, 0.2613], ["Ge", 0.25, 0.25, 0.2613], ["Ge", 0.0, 0.5, 0.2613], ["Ge", 0.25, 0.75, 0.2613], ["Ge", 0.5, 0.0, 0.2613], ["Ge", 0.75, 0.25, 0.2613], ["Ge", 0.5, 0.5, 0.2613], ["Ge", 0.75, 0.75, 0.2613], ["Ge", 0.125, 0.375, 0.2177], ["Ge", 0.375, 0.125, 0.2177], ["Ge", 0.125, 0.875, 0.2177], ["Ge", 0.375, 0.625, 0.2177], ["Ge", 0.625, 0.375, 0.2177], ["Ge", 0.875, 0.125, 0.2177], ["Ge", 0.625, 0.875, 0.2177], ["Ge", 0.875, 0.625, 0.2177], ["Ge", 0.0, 0.25, 0.1742], ["Ge", 0.25, 0.0, 0.1742], ["Ge", 0.0, 0.75, 0.1742], ["Ge", 0.25, 0.5, 0.1742], ["Ge", 0.5, 0.25, 0.1742], ["Ge", 0.75, 0.0, 0.1742], ["Ge", 0.5, 0.75, 0.1742], ["Ge", 0.75, 0.5, 0.1742], ["Ge", 0.125, 0.125, 0.1306], ["Ge", 0.375, 0.375, 0.1306], ["Ge", 0.125, 0.625, 0.1306], ["Ge", 0.375, 0.875, 0.1306], ["Ge", 0.625, 0.125, 0.1306], ["Ge", 0.875, 0.375, 0.1306], ["Ge", 0.625, 0.625, 0.1306], ["Ge", 0.875, 0.875, 0.1306], ["Ge", 0.0015, 0.9992, 0.0895], ["Ge", 0.2448, 0.2541, 0.0873], ["Ge", 0.0023, 0.4992, 0.0827], ["Ge", 0.2511, 0.7505, 0.0844], ["Ge", 0.4988, 0.0006, 0.0857], ["Ge", 0.7455, 0.2541, 0.0881], ["Ge", 0.5037, 0.4986, 0.0842], ["Ge", 0.7537, 0.7466, 0.0872], ["Ge", 0.1306, 0.3743, 0.0377], ["Ge", 0.3712, 0.1336, 0.0446], ["Ge", 0.1252, 0.8845, 0.0444], ["Ge", 0.3805, 0.6318, 0.0386], ["Ge", 0.6482, 0.3867, 0.0397], ["Ge", 0.8763, 0.1261, 0.0497], ["Ge", 0.6305, 0.8719, 0.0453], ["Ge", 0.8785, 0.6316, 0.039], ["Ge", 0.0044, 0.2252, 0.001], ["Ge", 0.227, 0.0299, 0.0017], ["Ge", 0.9838, 0.7891, 0.9981], ["Ge", 0.2906, 0.4738, 0.9955], ["Ge", 0.4963, 0.2623, 0.0033], ["Ge", 0.7707, 0.9903, 0.0062], ["Ge", 0.5254, 0.7505, 0.9953], ["Ge", 0.7584, 0.5719, 0.9795], ["O", 0.5732, 0.9836, 0.8004], ["O", 0.098, 0.1477, 0.8441], ["P", 0.8859, 0.0474, 0.6489], ["Zr", 0.181, 0.8705, 0.9155], ["O", 0.6668, 0.3068, 0.8947], ["Zr", 0.8027, 0.7156, 0.772], ["Zr", 0.0132, 0.317, 0.7153], ["O", 0.911, 0.9776, 0.6101], ["O", 0.5792, 0.5362, 0.8072], ["Zr", 0.4319, 0.071, 0.5318], ["Zr", 0.209, 0.5039, 0.6659], ["Zr", 0.7719, 0.1818, 0.9169], ["O", 0.2327, 0.2451, 0.9094], ["P", 0.3021, 0.7899, 0.5319], ["O", 0.7408, 0.874, 0.7464], ["Zr", 0.6459, 0.175, 0.6062], ["Zr", 0.3595, 0.2332, 0.8693], ["O", 0.0191, 0.155, 0.7393], ["O", 0.5193, 0.861, 0.9568], ["O", 0.1223, 0.4844, 0.7249], ["O", 0.8755, 0.8949, 0.9826], ["O", 0.0816, 0.215, 0.5668], ["O", 0.0776, 0.0074, 0.9055], ["O", 0.5088, 0.1515, 0.7327], ["O", 0.9288, 0.2356, 0.9525], ["O", 0.0638, 0.9555, 0.5367], ["Zr", 0.221, 0.735, 0.8313], ["O", 0.0468, 0.533, 0.6356], ["O", 0.3542, 0.4083, 0.6765], ["O", 0.7196, 0.1035, 0.5555], ["Zr", 0.7035, 0.9194, 0.8449], ["Zr", 0.9916, 0.9893, 0.8478], ["O", 0.4219, 0.0666, 0.8848], ["O", 0.5637, 0.2264, 0.6632], ["O", 0.3095, 0.356, 0.4696], ["O", 0.8231, 0.8656, 0.4551], ["O", 0.6635, 0.048, 0.8884], ["Zr", 0.927, 0.7283, 0.8984], ["Zr", 0.5994, 0.9821, 0.7403], ["O", 0.6129, 0.3397, 0.7638], ["O", 0.6964, 0.3408, 0.6016], ["O", 0.8927, 0.1301, 0.8798], ["O", 0.3837, 0.8957, 0.5355], ["O", 0.9272, 0.6001, 0.8601], ["O", 0.3337, 0.8382, 0.7904], ["O", 0.7023, 0.6224, 0.7389], ["Zr", 0.3853, 0.2405, 0.6828], ["O", 0.7068, 0.7443, 0.8245], ["O", 0.9822, 0.7323, 0.6108], ["O", 0.1462, 0.0044, 0.6223], ["O", 0.7089, 0.0678, 0.9639], ["O", 0.5541, 0.5604, 0.6043], ["Zr", 0.0543, 0.6665, 0.7341], ["O", 0.28, 0.3115, 0.8179], ["O", 0.6822, 0.108, 0.4333], ["O", 0.1207, 0.176, 0.4583], ["O", 0.5629, 0.014, 0.4898], ["Zr", 0.5467, 0.6601, 0.8541], ["Zr", 0.9714, 0.4533, 0.8318], ["O", 0.2037, 0.6599, 0.7727], ["O", 0.9646, 0.1586, 0.6523], ["O", 0.0611, 0.8161, 0.8565], ["O", 0.278, 0.8877, 0.8638], ["O", 0.5363, 0.8455, 0.8644], ["O", 0.2845, 0.5567, 0.6128], ["O", 0.504, 0.1753, 0.9576], ["Zr", 0.0664, 0.8857, 0.5909], ["O", 0.7461, 0.1028, 0.7353], ["O", 0.9191, 0.0597, 0.4855], ["O", 0.0161, 0.3579, 0.8792], ["O", 0.6499, 0.528, 0.8789], ["O", 0.3793, 0.3953, 0.5419], ["Zr", 0.096, 0.1157, 0.5178], ["Zr", 0.9067, 0.9912, 0.7498], ["O", 0.4919, 0.1212, 0.5841], ["O", 0.2104, 0.7861, 0.5654], ["O", 0.9136, 0.4167, 0.4539], ["Zr", 0.5625, 0.4593, 0.9269], ["O", 0.4605, 0.6053, 0.9105], ["O", 0.4273, 0.3946, 0.9798], ["O", 0.3757, 0.6372, 0.8382], ["O", 0.336, 0.1048, 0.8079], ["O", 0.8394, 0.9887, 0.81], ["O", 0.0754, 0.344, 0.7821], ["Zr", 0.1286, 0.1803, 0.6238], ["O", 0.9447, 0.5876, 0.7748], ["O", 0.4225, 0.3915, 0.8907], ["O", 0.8445, 0.3311, 0.7056], ["O", 0.6441, 0.649, 0.4546], ["O", 0.8271, 0.6556, 0.941], ["O", 0.479, 0.2388, 0.4996], ["O", 0.8308, 0.5787, 0.6271], ["Zr", 0.7429, 0.0982, 0.4972], ["O", 0.2704, 0.1117, 0.5207], ["O", 0.7646, 0.2668, 0.4883], ["Zr", 0.6823, 0.2566, 0.7129], ["O", 0.172, 0.5277, 0.8371], ["O", 0.8158, 0.3807, 0.8197], ["Zr", 0.342, 0.7656, 0.7315], ["O", 0.3006, 0.1811, 0.6376], ["Zr", 0.6823, 0.4829, 0.6337], ["O", 0.2778, 0.2232, 0.7381], ["O", 0.1201, 0.1321, 0.9801], ["Zr", 0.433, 0.2552, 0.7776], ["O", 0.2449, 0.7913, 0.488], ["P", 0.4182, 0.3574, 0.4988], ["Zr", 0.297, 0.5368, 0.8912], ["O", 0.2109, 0.6868, 0.6937], ["Zr", 0.0644, 0.2057, 0.9039], ["O", 0.5179, 0.2574, 0.8317], ["Zr", 0.5343, 0.0192, 0.9304], ["O", 0.2343, 0.5057, 0.9474], ["O", 0.2184, 0.6948, 0.8952], ["O", 0.9081, 0.9718, 0.6869], ["O", 0.065, 0.9977, 0.789], ["O", 0.7166, 0.4334, 0.9601], ["Zr", 0.154, 0.1644, 0.7858], ["O", 0.4476, 0.6403, 0.7286], ["O", 0.2796, 0.9482, 0.9592], ["O", 0.1051, 0.6047, 0.4557], ["O", 0.3937, 0.4281, 0.7623], ["O", 0.6274, 0.44, 0.6897], ["O", 0.9462, 0.6674, 0.6839], ["Zr", 0.6515, 0.386, 0.8347], ["P", 0.9532, 0.6287, 0.6386], ["Zr", 0.4059, 0.5476, 0.5744], ["O", 0.0482, 0.7701, 0.9476], ["O", 0.9603, 0.8114, 0.7532], ["O", 0.1209, 0.3274, 0.6655], ["Zr", 0.5634, 0.5165, 0.7438], ["O", 0.5007, 0.4605, 0.4842], ["O", 0.7563, 0.0919, 0.6483], ["O", 0.8464, 0.8751, 0.8802], ["O", 0.4613, 0.8927, 0.7171], ["Zr", 0.2252, 0.4595, 0.7815], ["O", 0.3794, 0.6777, 0.5338], ["O", 0.6059, 0.6238, 0.9757], ["Zr", 0.4107, 0.9571, 0.8311]]}, "structure_after_r2scan": {"lattice_angstrom": [[11.361, 0.0, 0.0], [0.0, 11.361, 0.0], [0.0, 0.0, 32.614]], "sites_fractional": [["Ge", 0.9347, 0.9682, 0.4386], ["Ge", 0.2336, 0.2474, 0.4356], ["Ge", 0.008, 0.5052, 0.427], ["Ge", 0.2078, 0.7107, 0.4408], ["Ge", 0.5414, 0.0214, 0.4307], ["Ge", 0.8069, 0.3012, 0.4393], ["Ge", 0.5435, 0.533, 0.4367], ["Ge", 0.7383, 0.7487, 0.4265], ["Ge", 0.1306, 0.3739, 0.3876], ["Ge", 0.3781, 0.128, 0.3971], ["Ge", 0.1116, 0.8717, 0.4006], ["Ge", 0.3726, 0.6226, 0.3984], ["Ge", 0.643, 0.3816, 0.3958], ["Ge", 0.8711, 0.1323, 0.3936], ["Ge", 0.6174, 0.8729, 0.3848], ["Ge", 0.8775, 0.6296, 0.3881], ["Ge", 0.0009, 0.2463, 0.3475], ["Ge", 0.2484, 0.9992, 0.3531], ["Ge", 0.0033, 0.7563, 0.348], ["Ge", 0.2564, 0.5025, 0.3483], ["Ge", 0.5043, 0.2548, 0.3517], ["Ge", 0.7515, 0.0051, 0.3471], ["Ge", 0.489, 0.7433, 0.3479], ["Ge", 0.7516, 0.5018, 0.3471], ["Ge", 0.125, 0.125, 0.3048], ["Ge", 0.375, 0.375, 0.3048], ["Ge", 0.125, 0.625, 0.3048], ["Ge", 0.375, 0.875, 0.3048], ["Ge", 0.625, 0.125, 0.3048], ["Ge", 0.875, 0.375, 0.3048], ["Ge", 0.625, 0.625, 0.3048], ["Ge", 0.875, 0.875, 0.3048], ["Ge", 0.0, 0.0, 0.2613], ["Ge", 0.25, 0.25, 0.2613], ["Ge", 0.0, 0.5, 0.2613], ["Ge", 0.25, 0.75, 0.2613], ["Ge", 0.5, 0.0, 0.2613], ["Ge", 0.75, 0.25, 0.2613], ["Ge", 0.5, 0.5, 0.2613], ["Ge", 0.75, 0.75, 0.2613], ["Ge", 0.125, 0.375, 0.2177], ["Ge", 0.375, 0.125, 0.2177], ["Ge", 0.125, 0.875, 0.2177], ["Ge", 0.375, 0.625, 0.2177], ["Ge", 0.625, 0.375, 0.2177], ["Ge", 0.875, 0.125, 0.2177], ["Ge", 0.625, 0.875, 0.2177], ["Ge", 0.875, 0.625, 0.2177], ["Ge", 0.0, 0.25, 0.1742], ["Ge", 0.25, 0.0, 0.1742], ["Ge", 0.0, 0.75, 0.1742], ["Ge", 0.25, 0.5, 0.1742], ["Ge", 0.5, 0.25, 0.1742], ["Ge", 0.75, 0.0, 0.1742], ["Ge", 0.5, 0.75, 0.1742], ["Ge", 0.75, 0.5, 0.1742], ["Ge", 0.125, 0.125, 0.1306], ["Ge", 0.375, 0.375, 0.1306], ["Ge", 0.125, 0.625, 0.1306], ["Ge", 0.375, 0.875, 0.1306], ["Ge", 0.625, 0.125, 0.1306], ["Ge", 0.875, 0.375, 0.1306], ["Ge", 0.625, 0.625, 0.1306], ["Ge", 0.875, 0.875, 0.1306], ["Ge", 0.0015, 0.9985, 0.0894], ["Ge", 0.2453, 0.2512, 0.0872], ["Ge", 0.0029, 0.4978, 0.0831], ["Ge", 0.2511, 0.7489, 0.0849], ["Ge", 0.4982, 0.0002, 0.0865], ["Ge", 0.7445, 0.2546, 0.0883], ["Ge", 0.5036, 0.4968, 0.0846], ["Ge", 0.7552, 0.7451, 0.0876], ["Ge", 0.1284, 0.3693, 0.0374], ["Ge", 0.3705, 0.1294, 0.0439], ["Ge", 0.1236, 0.8803, 0.044], ["Ge", 0.3793, 0.6288, 0.0387], ["Ge", 0.649, 0.3892, 0.04], ["Ge", 0.8725, 0.1237, 0.0497], ["Ge", 0.6291, 0.8704, 0.0465], ["Ge", 0.8762, 0.6264, 0.0386], ["Ge", 0.0021, 0.2175, 0.0007], ["Ge", 0.225, 0.0246, 0.0015], ["Ge", 0.9803, 0.7848, 0.9984], ["Ge", 0.2893, 0.4695, 0.9962], ["Ge", 0.4978, 0.2604, 0.0046], ["Ge", 0.7693, 0.9848, 0.007], ["Ge", 0.5261, 0.7466, 0.9973], ["Ge", 0.7524, 0.5627, 0.9801], ["O", 0.5699, 0.9692, 0.7999], ["O", 0.0892, 0.1323, 0.8427], ["P", 0.8592, 0.9883, 0.6417], ["Zr", 0.1794, 0.8592, 0.9159], ["O", 0.6629, 0.2931, 0.8931], ["Zr", 0.7973, 0.6983, 0.7711], ["Zr", 0.9972, 0.3102, 0.7173], ["O", 0.8884, 0.8967, 0.609], ["O", 0.5709, 0.5215, 0.8053], ["Zr", 0.4362, 0.0583, 0.5304], ["Zr", 0.2311, 0.509, 0.6669], ["Zr", 0.7678, 0.1684, 0.9163], ["O", 0.2255, 0.2308, 0.908], ["P", 0.3119, 0.7755, 0.5319], ["O", 0.7351, 0.8559, 0.746], ["Zr", 0.6321, 0.1355, 0.6065], ["Zr", 0.3535, 0.2178, 0.8682], ["O", 0.9978, 0.1455, 0.742], ["O", 0.5123, 0.8553, 0.9583], ["O", 0.1273, 0.4688, 0.7227], ["O", 0.8735, 0.8909, 0.9828], ["O", 0.0929, 0.1857, 0.5684], ["O", 0.0741, 0.9933, 0.9042], ["O", 0.4997, 0.1329, 0.7339], ["O", 0.9246, 0.2222, 0.952], ["O", 0.0627, 0.9336, 0.5347], ["Zr", 0.2157, 0.7217, 0.8312], ["O", 0.0766, 0.4953, 0.6353], ["O", 0.3359, 0.372, 0.6724], ["O", 0.6813, 0.0786, 0.5497], ["Zr", 0.6984, 0.9044, 0.8449], ["Zr", 0.9864, 0.9735, 0.8461], ["O", 0.4196, 0.0537, 0.8854], ["O", 0.5543, 0.1925, 0.6635], ["O", 0.3115, 0.3519, 0.4702], ["O", 0.8158, 0.8663, 0.4547], ["O", 0.6584, 0.0314, 0.8892], ["Zr", 0.9244, 0.7139, 0.8981], ["Zr", 0.5961, 0.9661, 0.7396], ["O", 0.6048, 0.3245, 0.7632], ["O", 0.7012, 0.2965, 0.6066], ["O", 0.8871, 0.1127, 0.8794], ["O", 0.3882, 0.8828, 0.5397], ["O", 0.9226, 0.5856, 0.8594], ["O", 0.3321, 0.8225, 0.7907], ["O", 0.6978, 0.6036, 0.7376], ["Zr", 0.3715, 0.2046, 0.6825], ["O", 0.7023, 0.7285, 0.8232], ["O", 0.9976, 0.6775, 0.6029], ["O", 0.1189, 0.9576, 0.6244], ["O", 0.705, 0.059, 0.9643], ["O", 0.5817, 0.5286, 0.5996], ["Zr", 0.05, 0.6503, 0.7328], ["O", 0.2743, 0.2993, 0.8169], ["O", 0.6737, 0.1048, 0.4327], ["O", 0.1177, 0.1771, 0.4603], ["O", 0.5521, 0.9966, 0.4851], ["Zr", 0.5411, 0.6445, 0.8524], ["Zr", 0.9678, 0.437, 0.8319], ["O", 0.1964, 0.6466, 0.7721], ["O", 0.921, 0.1058, 0.6326], ["O", 0.0569, 0.8019, 0.8559], ["O", 0.2729, 0.8748, 0.8633], ["O", 0.5323, 0.8289, 0.863], ["O", 0.3218, 0.5645, 0.6179], ["O", 0.5044, 0.1736, 0.958], ["Zr", 0.0578, 0.8471, 0.5863], ["O", 0.7389, 0.0856, 0.7324], ["O", 0.9196, 0.0506, 0.4857], ["O", 0.0075, 0.3402, 0.8788], ["O", 0.6433, 0.5126, 0.8768], ["O", 0.3829, 0.3877, 0.5425], ["Zr", 0.1003, 0.0958, 0.5174], ["Zr", 0.899, 0.9765, 0.7472], ["O", 0.4707, 0.1122, 0.586], ["O", 0.2136, 0.7617, 0.5628], ["O", 0.9103, 0.4131, 0.4554], ["Zr", 0.5571, 0.4439, 0.9255], ["O", 0.4564, 0.5898, 0.9096], ["O", 0.4262, 0.3913, 0.9808], ["O", 0.369, 0.6215, 0.8376], ["O", 0.3309, 0.0921, 0.8099], ["O", 0.8342, 0.9724, 0.8084], ["O", 0.0698, 0.3336, 0.7826], ["Zr", 0.1037, 0.1359, 0.6262], ["O", 0.9396, 0.5689, 0.7719], ["O", 0.4148, 0.3761, 0.8905], ["O", 0.828, 0.3139, 0.7014], ["O", 0.641, 0.6476, 0.4544], ["O", 0.8255, 0.645, 0.9416], ["O", 0.4794, 0.231, 0.4996], ["O", 0.8575, 0.5191, 0.6252], ["Zr", 0.7361, 0.0827, 0.4934], ["O", 0.275, 0.0864, 0.5148], ["O", 0.7646, 0.2521, 0.4885], ["Zr", 0.6684, 0.2401, 0.7119], ["O", 0.1661, 0.5147, 0.8373], ["O", 0.8112, 0.367, 0.8181], ["Zr", 0.3403, 0.7543, 0.7315], ["O", 0.2748, 0.1244, 0.6457], ["Zr", 0.6968, 0.4448, 0.6337], ["O", 0.2703, 0.1993, 0.7389], ["O", 0.1162, 0.1237, 0.9795], ["Zr", 0.4246, 0.2405, 0.7772], ["O", 0.2625, 0.7817, 0.487], ["P", 0.4207, 0.3503, 0.4989], ["Zr", 0.2921, 0.5237, 0.8913], ["O", 0.212, 0.6808, 0.6934], ["Zr", 0.0587, 0.1877, 0.9038], ["O", 0.5108, 0.2453, 0.8309], ["Zr", 0.5295, 0.0136, 0.9326], ["O", 0.2313, 0.4949, 0.9477], ["O", 0.2138, 0.6824, 0.8954], ["O", 0.8977, 0.9472, 0.6849], ["O", 0.0603, 0.9804, 0.787], ["O", 0.7114, 0.4276, 0.9573], ["Zr", 0.1433, 0.1489, 0.7846], ["O", 0.4378, 0.6207, 0.7251], ["O", 0.2762, 0.9437, 0.9585], ["O", 0.1048, 0.6004, 0.457], ["O", 0.3851, 0.4124, 0.7596], ["O", 0.6131, 0.4179, 0.6876], ["O", 0.9614, 0.6343, 0.6783], ["Zr", 0.6464, 0.3714, 0.8332], ["P", 0.9732, 0.5837, 0.6345], ["Zr", 0.4267, 0.5368, 0.5741], ["O", 0.0443, 0.7627, 0.9477], ["O", 0.9542, 0.7928, 0.7504], ["O", 0.0823, 0.2655, 0.6693], ["Zr", 0.5564, 0.5001, 0.7417], ["O", 0.5041, 0.4531, 0.4847], ["O", 0.7241, 0.0124, 0.6416], ["O", 0.8423, 0.8589, 0.879], ["O", 0.4582, 0.8771, 0.7168], ["Zr", 0.2201, 0.4466, 0.7812], ["O", 0.3939, 0.666, 0.5338], ["O", 0.6038, 0.6221, 0.9763], ["Zr", 0.4078, 0.9432, 0.8315]]}, "definitions": "The barrier for holes is the channel's valence edge less the insulator's, and that for electrons is the insulator's conduction edge less the channel's. By our own rule, the glass's valence edge passes over one filled level for every 20 anions, which in oxides usually puts it 0.2 to 0.7 eV under the highest, and with nitrogen can put it further. Its conduction edge passes over up to as many empty levels that are spread over fewer than ten atoms.", "run_times": ["r²SCAN and HSE06 on the channel's crystal in our DFT code (8 atoms): 44 s on 16 vCPUs (Intel Xeon).", "melt, quench and vibrations of the glass with PET-MAD, 6 runs (107 atoms): 3,050 to 3,135 s each on 4 vCPUs (AMD EPYC).", "r²SCAN relaxation of the glass in our DFT code, 6 runs (107 atoms): 244 to 1,217 s each on 16 vCPUs (AMD EPYC, Intel Xeon).", "levels of the glass in our DFT code, once with HSE06 and twice with dielectric-dependent PBE0, 6 runs (107 atoms): 232 to 484 s each on 16 vCPUs (AMD EPYC, Intel Xeon).", "melt and quench of the insulator on the channel with PET-MAD, 10 runs (226 atoms): 833 to 1,445 s each on 16 vCPUs (AMD EPYC).", "r²SCAN relaxation of the stack in our DFT code, 10 runs (226 atoms): 252 to 714 s each on 16 vCPUs (AMD EPYC, Intel Xeon)."]}